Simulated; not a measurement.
{"formula": "LuPdSn", "space_group": "P-62m", "property": "orbital make-up of the electronic states", "method": {"name": "r²SCAN, with Löwdin's projections of the states", "program": "our DFT code", "known_error": "In our tests on 61 crystals, our DFT code and VASP agreed within 0.05 eV on a centre and 1 point on a share nine times in ten, but another choice of orbitals often changes a share by 10 to 60% of itself, and typically moves a centre by 0.1 eV, or by 0.3 for an early metal's d and 0.7 for a metal's p."}, "notes": ["Our DFT code projects the states on free atoms' orbitals, made orthogonal by Löwdin's method, and our own script averages over energy, so counts and shares are approximate.", "A shell's centre is the mean energy of the middle 80% of its filled states, over all its element's atoms, and its marks are the means around their 10% and 90% points. Its count includes its share of the bonds, so a formally empty shell has one too.", "Energies are from the Fermi level, and states are counted down to −12 eV, or −17 for Lu 5d, Sn 5s and Sn 5p. A shell may have gaps between its marks, so its centre is a mean and needn't be a level. Weight in a distant band can pull a mark far out, and the centre too.", "Densities of states are of both spins, and are converged to about 5%, except beside narrow peaks and in dips. Those at the Fermi level are averaged over about 0.1 eV, so beside a steep edge they take in its tail.", "The rest of the states lies in shells that aren't named, such as most elements' outer s, or in no orbital, as between the atoms. Most metals' empty p shells aren't projected on, so their neighbours' counts and shares take in part of that weight.", "The d shell of Lu is wide enough to take in part of the neighbours' states, so its weight in the filled states and at the Fermi level can be too high.", "r²SCAN puts Lu's filled 4f levels too high, so their centre is too shallow.", "These states are calculated without spin–orbit coupling, which would split Lu 4f and Sn 5p."], "structure": {"cell": {"a": 7.462, "c": 3.885}, "sites": [["Lu", "3f", 0.4036, 0, 0], ["Pd", "1a", 0, 0, 0], ["Pd", "2d", "1/3", "2/3", 0.5], ["Sn", "3g", 0.7379, 0, 0.5]], "relaxed_in": "r²SCAN", "starting_structure": "a calculated one from the Materials Project"}, "values": {"filled_shells": {"Lu 5d": {"electrons_per_atom": 2.1, "centre_eV": -2.71, "lower_mark_eV": -7.0, "upper_mark_eV": -0.4}, "Lu 4f": {"electrons_per_atom": 14.0, "centre_eV": -5.26, "lower_mark_eV": -5.3, "upper_mark_eV": -5.2}, "Pd 4d": {"electrons_per_atom": 9.3, "centre_eV": -3.66, "lower_mark_eV": -4.8, "upper_mark_eV": -2.4}, "Sn 5s": {"electrons_per_atom": 1.3, "centre_eV": -7.91, "lower_mark_eV": -9.7, "upper_mark_eV": -2.9}, "Sn 5p": {"electrons_per_atom": 2.9, "centre_eV": -3.03, "lower_mark_eV": -5.8, "upper_mark_eV": -0.6}}, "states_at_the_fermi_level_per_eV_per_atom": 0.38, "mean_states_per_eV_per_atom_in_ranges_from_the_fermi_level": {"−1.5 to 0 eV": 0.49, "−0.3 to 0 eV": 0.43, "0 to 0.3 eV": 0.31, "0 to 1.5 eV": 0.41}, "shares_at_the_fermi_level_percent": {"Lu 5d": 37, "Sn 5p": 32, "Pd 4d": 13, "Sn 5s": 3, "the rest": 15}, "states_at_the_fermi_level_per_eV_per_atom_of_its_element": {"Lu 5d": 0.42, "Lu 4f": 0.001, "Pd 4d": 0.14, "Sn 5s": 0.035, "Sn 5p": 0.36}}, "ground_state": {"method": "r²SCAN", "program": "our DFT code", "energy_above_hull_meV_per_atom": 0, "magnetic_order": "none"}, "notes_on_the_results": {"notes": ["Within 1.5 eV of the Fermi level the density of states, per eV and atom and averaged over about 0.1 eV, is highest (0.74) at +1.25 eV. Within 1.5 eV of the Fermi level it is lowest (0.20) at +0.65 eV."]}, "run_times": {"this_property": ["Our DFT code, r²SCAN single point with density of states (9 atoms, 324 k-points, 1,700-point k-mesh for the density of states): 32 s on 16 vCPUs (AMD EPYC)."]}}